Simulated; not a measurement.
{"formula": "CsHoSiS4", "space_group": "P2_12_12_1", "property": "piezoelectric response", "method": {"name": "r²SCAN+rVV10, from the Berry phases and stresses of strained cells, the Born charges and the vibrations at Γ, at 0 K, with the response to a field in r²SCAN", "program": "our DFT code", "known_error": "In our tests of r²SCAN on three crystals like wurtzite, d₃₃ was 2 to 20% from the measured one, and a soft crystal's coefficients, or those whose electrons' and atoms' parts largely cancel, can be much further off; none of those tests used our PAW files with 4f in the core."}, "notes": ["The coefficients are the independent ones of one domain, in Voigt's notation, with x along a and y in the plane of a and b. e is for a held strain, and d for a free crystal. Both change sign in the inverted crystal.", "The remaining notes are on the crystal's structure and ground state.", "Ho is calculated as trivalent, with its 4f electrons held in the core, so their moment and levels are left out. Its PAW file is pslibrary's, regenerated with an added f projector that was set by agreement with VASP.", "The gap in r²SCAN+rVV10 is usually too narrow, but the 4f levels that are left out, above all Pr's and Tb's, can really lie inside a wide gap, and make the real one narrower still."], "caution": "Some of these results are doubtful; see the notes after them.", "structure": {"cell": {"a": 6.283, "b": 6.644, "c": 17.547}, "sites": [["Cs", "4a", -0.0002, 0.0101, 0.0311], ["Ho", "4a", 0.2076, 0.5183, 0.7281], ["Si", "4a", 0.2099, 0.0202, 0.3328], ["S", "4a", 0.0564, 0.5154, 0.0952], ["S", "4a", 0.0648, 0.7469, 0.8533], ["S", "4a", 0.1029, 0.246, 0.8443], ["S", "4a", 0.1072, 0.0756, 0.2198]], "relaxed_in": "r²SCAN+rVV10", "starting_structure": "a measured one from the Crystallography Open Database"}, "values": {"largest_longitudinal_e_C_per_m2": 0.0, "largest_longitudinal_d_pC_per_N": 0.2, "largest_shear_d_pC_per_N": 3.0, "size_of_hydrostatic_d_pC_per_N": 0.0, "largest_longitudinal_g_mV_m_per_N": 3.2, "largest_thickness_coupling_k2_percent": 0.0, "largest_shear_thickness_coupling_k2_percent": 0.0, "largest_clamped_film_e31f_C_per_m2": 0.04, "largest_harvesting_figure_GPa": 0.02, "e_C_per_m2": {"e14": 0.0, "e25": 0.02, "e36": -0.04}, "d_pC_per_N": {"d14": 0.3, "d25": 3.0, "d36": -2.1}, "elastic_constants_GPa": {"C11": 60.1, "C12": 16.6, "C13": 11.0, "C22": 77.6, "C23": 11.7, "C33": 51.8, "C44": 12.0, "C55": 7.0, "C66": 17.5}}, "ground_state": {"method": "r²SCAN+rVV10", "program": "our DFT code", "energy_above_hull_meV_per_atom": 0, "magnetic_order_without_4f_moments": "none"}, "notes_on_the_results": {"notes": ["The longitudinal e is largest in size along (x, y, z) = (0.58, 0.58, 0.58), at 0.00 C/m². Of that, 0.00 comes from the electrons with the atoms held, and 0.00 from the atoms' shifts.", "A plate's most nearly longitudinal thickness vibration has a coupling k² of under 0.1%, however the plate is cut. A shear thickness vibration's k² is under 0.1% in any cut.", "In a film that its substrate holds in the plane, the transverse coefficient e₃₁,f, which is the charge on its faces for a stretch in the plane, is up to 0.04 C/m² in size, with the film's normal along (x, y, z) = (0.24, 0.24, 0.94). The harvesting figure e₃₁,f²/ε is under 0.1 GPa.", "In size, the largest longitudinal d is 0.2 pC/N, along (x, y, z) = (0.58, 0.58, 0.58). The largest voltage coefficient g of a plate with electrodes on its faces, which is d over the free crystal's permittivity, both along its normal, is 3.2 mV m/N, along (x, y, z) = (0.55, 0.55, 0.64). The largest shear coefficient of any cut is 3.0 pC/N in size, with the field along b, and the shear in the plane normal to the field. The crystal isn't polar, so an equal pressure on all sides gives no polarisation.", "No total e here reaches 0.1 C/m², and two programs' values can differ by 0.02 C/m², so e and the figures that follow from it are rough.", "The lowest vibration at Γ, at 19 cm⁻¹, is too near zero to tell whether the crystal would distort.", "The remaining notes are on the crystal's structure and ground state.", "An estimate puts this formula's other structure higher. It rests on a stored DFT result in our DFT code's r²SCAN, shifted by a fit to the scale of our DFT code's r²SCAN+rVV10. Only the shift depends on a structure that a learned potential relaxed."]}, "run_times": {"this_property": ["Our DFT code, r²SCAN+rVV10 finite-difference Γ-point phonons with their ground state (28 atoms, 12 k-points): 32 min on 16 vCPUs (AMD EPYC).", "Our DFT code, r²SCAN DFPT permittivity and Born charges with their ground state (28 atoms, 12 k-points, 72-point k-mesh for the field's response in a reduced basis): 4.2 min on 16 vCPUs (AMD EPYC).", "Our DFT code, r²SCAN+rVV10 single point with Berry-phase polarisation, 7 runs (28 atoms, 32 k-points): 12 to 22 s each on 16 vCPUs, summing to 2.0 min.", "Together these used 10 vCPU-hours."]}}